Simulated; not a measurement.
{"formula": "Bi2Cu(SeO3)4", "space_group": "P2_1/c", "property": "dielectric response", "method": {"name": "r²SCAN finite displacements for the vibrations and the Born charges, by forces and Berry phases, and HSE06 perturbation theory for the electronic permittivity, at 0 K, in its magnetic order", "program": "dft", "known_error": "In our tests of this method on magnetic insulators in which HSE06 gave a value, most of them with a U, the electronic permittivity was typically 5% from the measured one (12 crystals, whose mean errors reached 10%), and the static one typically 7% (15, many measured at room temperature, whose mean errors reached 21%)."}, "notes": ["The indices and the reflectance, at normal incidence, hold well below the gap and above the vibrations, and the polarisability is by Clausius and Mossotti's relation. A single permittivity is a mean over directions, and the single index and the reflectance follow from the mean electronic permittivity. The principal indices are listed lowest first, and the birefringence is their spread.", "Tensors have x along a and y in the plane of a and b, and a Born tensor is that of the atom at its site's listed position, with a row for each direction of the field. An element's sites are numbered in the structure's order.", "The listed frequencies are harmonic, at Γ and transverse, with each degenerate set given once. Stability away from Γ wasn't calculated.", "The values leave out spin–orbit coupling.", "The remaining notes are on the crystal's structure and ground state.", "r²SCAN can choose the wrong magnetic order, or give one to a crystal that really has none."], "caution": "Some of these results are doubtful; see the notes after them.", "structure": {"cell": {"a": 4.437, "b": 15.987, "c": 8.222, "beta": 95.18}, "sites": [["Bi", "4e", 0.4932, 0.2282, 0.9579], ["Cu", "2a", 0, 0, 0], ["Se", "4e", 0.0262, 0.6281, 0.8714], ["Se", "4e", 0.4494, 0.5707, 0.2569], ["O", "4e", 0.0509, 0.2194, 0.5239], ["O", "4e", 0.0724, 0.1496, 0.8265], ["O", "4e", 0.2084, 0.0245, 0.2143], ["O", "4e", 0.3291, 0.5714, 0.4476], ["O", "4e", 0.4064, 0.6499, 0.8856], ["O", "4e", 0.4583, 0.1764, 0.2389]], "relaxed_in": "r²SCAN", "starting_structure": "a calculated one from the Materials Project"}, "values": {"static_permittivity": 15.1, "electronic_permittivity": 3.82, "ionic_permittivity": 11.3, "refractive_index": 1.95, "principal_refractive_indices": [1.908, 1.951, 2.001], "birefringence": 0.094, "reflectance_below_the_gap": 0.104, "electronic_polarisability_Å3_per_formula_unit": 33.6, "static_permittivity_tensor": [[16.2, 0, 3.7], [0, 9.84, 0], [3.7, 0, 19.3]], "electronic_permittivity_tensor": [[3.96, 0, 0.08], [0, 3.64, 0], [0.08, 0, 3.85]], "born_charges_e": [{"site": "Bi", "mean": 4.71, "tensor": [[4.89, 0.63, 0.34], [0.07, 4.15, -0.87], [0.27, 0.07, 5.07]]}, {"site": "Cu", "mean": 2.05, "tensor": [[2.31, -0.52, 0.44], [-0.52, 2.03, 0.73], [-0.13, 0.27, 1.8]]}, {"site": "Se1", "mean": 2.99, "tensor": [[3.18, -0.54, 0.34], [0.04, 2.21, 0.55], [0.56, 0.97, 3.58]]}, {"site": "Se2", "mean": 2.72, "tensor": [[2.86, -0.62, -0.81], [-0.6, 3.45, -0.33], [-0.45, -0.55, 1.85]]}, {"site": "O1", "mean": -2.0, "tensor": [[-2.89, -0.84, 0.4], [-0.31, -1.62, 0.43], [0.26, 1.4, -1.49]]}, {"site": "O2", "mean": -2.0, "tensor": [[-1.8, -0.58, -0.98], [-0.22, -1.21, -0.12], [-0.69, -0.85, -2.99]]}, {"site": "O3", "mean": -1.66, "tensor": [[-2.26, -0.68, -0.57], [-1.32, -1.61, -0.39], [-0.14, -0.04, -1.1]]}, {"site": "O4", "mean": -1.59, "tensor": [[-1.52, -0.35, 1.08], [-0.57, -1.61, 0.21], [0.47, -0.09, -1.64]]}, {"site": "O5", "mean": -2.02, "tensor": [[-2.89, -0.93, -0.29], [-0.23, -1.45, -0.21], [-0.56, -0.75, -1.71]]}, {"site": "O6", "mean": -2.18, "tensor": [[-0.73, 0.12, 0.27], [0.35, -3.32, 0.08], [0.34, -1.02, -2.48]]}], "infrared_active_frequencies_cm-1": [43, 51, 52, 57, 61, 62, 67, 88, 96, 99, 106, 111, 122, 123, 136, 140, 152, 154, 162, 174, 177, 183, 188, 208, 214, 230, 232, 288, 292, 297, 305, 326, 339, 353, 354, 364, 375, 380, 386, 427, 428, 473, 480, 534, 541, 644, 647, 659, 690, 708, 732, 751, 761, 805, 811, 816, 816], "permittivity_that_each_adds": [0.0, 0.04, 0.68, 0.76, 0.37, 0.0, 0.18, 0.24, 1.93, 0.07, 2.69, 0.09, 0.37, 0.15, 0.03, 0.08, 0.41, 0.06, 0.15, 0.14, 0.03, 0.05, 0.13, 0.15, 0.03, 0.02, 0.02, 0.25, 0.05, 0.0, 0.0, 0.18, 0.01, 0.27, 0.08, 0.11, 0.0, 0.06, 0.0, 0.06, 0.05, 0.2, 0.08, 0.11, 0.08, 0.13, 0.25, 0.06, 0.07, 0.12, 0.04, 0.1, 0.01, 0.01, 0.03, 0.0, 0.01], "other_optical_frequencies_cm-1": [28, 31, 45, 54, 58, 76, 90, 91, 102, 113, 114, 116, 119, 125, 127, 149, 150, 154, 158, 164, 168, 176, 185, 202, 251, 271, 296, 304, 316, 327, 345, 353, 358, 374, 380, 383, 416, 421, 466, 487, 499, 525, 644, 651, 688, 693, 709, 725, 725, 772, 813, 813, 823, 825], "highest_polar_longitudinal_frequency_cm-1": 842}, "ground_state": {"method": "r²SCAN", "program": "dft", "energy_above_hull_meV_per_atom": 0, "magnetic_order": "antiferromagnetic", "kind_of_order_is_decided_in_this_method": false}, "notes_on_the_results": {"notes": ["Those differ slightly, which adds to the error of any difference between the runs, and can by itself fail a check.", "Perturbation theory here doesn't take r²SCAN with spin, so the electronic permittivity is HSE06's, on the same structure. The field's k-mesh was a little too coarse. So HSE06's response is corrected by half of the change that PBEsol+U shows from that mesh to a converged one, since HSE06's electronic permittivity changed by about that share in our tests. Uncorrected, the mean electronic permittivity is 3.79.", "Of the 11.3 that the ions add to the mean permittivity, 2.69 comes from the vibration at 106 cm⁻¹ (kinetic energy 42% O, 32% Se and 20% Bi) and 1.93 from that at 96 cm⁻¹ (34% Se, 29% O, 23% Bi and 14% Cu). The lowest vibration that adds 0.1 or more is at 52 cm⁻¹ (35% Bi, 26% Se, 23% O and 16% Cu), and adds 0.68. The polar vibrations' mean frequency, weighted by what each adds and taken over inverse squares, is 96 cm⁻¹.", "The lowest optical vibration's kinetic energy is 66% Bi, 19% Se and 15% O, and the highest one's 88% O and 12% Se.", "The structure's symmetry forbids piezoelectricity.", "For comparison, the crystal was relaxed again and calculated wholly in PBEsol, with a U of 7 eV on Cu. Its volume there is 1.4% smaller. Its gap on the k-mesh is then 1.86 eV. That gives a mean electronic permittivity of 4.56 and a static one of 16.2, with the lowest vibration at 25 cm⁻¹. That relaxation, and any run in PBEsol with phonons or Berry phases, count in this record's times, but not in its values.", "The remaining notes are on the crystal's structure and ground state.", "The magnetic order is undecided, since the lowest states are too close to rank with confidence.", "The gap depends on the order: in r²SCAN and on the same k-points, another state, with a net moment of 1.0 μB per formula unit, has a gap that is 0.12 eV narrower.", "Without a U, the gap in r²SCAN of a compound with moments on an open d shell can be several times too narrow."]}, "run_times": {"this_property": ["r²SCAN finite-difference Γ-point phonons with their ground state (38 atoms, 36 k-points, spin-polarised): 78 min on 16 vCPUs (AMD EPYC).", "r²SCAN single point with Berry-phase polarisation, 58 runs (38 atoms, 56 k-points, spin-polarised): 51 to 95 s each on 16 vCPUs (AMD EPYC), summing to 77 min.", "HSE06 single point (38 atoms, 8 k-points, spin-polarised): 89 s on 16 vCPUs (AMD EPYC).", "HSE06 DFPT permittivity and Born charges with their ground state (38 atoms, 8 k-points, spin-polarised): 50 min on 32 vCPUs (AMD EPYC).", "PBEsol+U single point, 4 runs (38 atoms, spin-polarised): from 16 s (16 k-points) to 52 s (72 k-points) on 16 vCPUs (AMD EPYC), summing to 2.1 min.", "PBEsol+U search for the lowest filling of the orbitals (38 atoms, 6 k-points, spin-polarised, light settings): 45 s on 4 vCPUs (AMD EPYC).", "PBEsol+U single point with band energies, 6 runs (38 atoms, 72 k-points, spin-polarised): from 49 s (bands at 15 k-points) to 86 s (bands at 59 k-points) on 16 vCPUs (AMD EPYC), summing to 7.0 min.", "PBEsol+U DFPT permittivity and Born charges with their ground state (38 atoms, 8 k-points, spin-polarised): 6.9 min on 16 vCPUs (AMD EPYC).", "PBEsol+U DFPT permittivity and Born charges with their ground state (38 atoms, 36 k-points, further k-points of its own for the field's response, spin-polarised): 4.9 min on 16 vCPUs (AMD EPYC).", "PBEsol+U relaxation (38 atoms, 16 k-points, spin-polarised, 9 steps): 45 s on 16 vCPUs (AMD EPYC).", "PBEsol+U DFPT Γ-point phonons, permittivity and Born charges with their ground state (38 atoms, 36 k-points, further k-points of its own for the field's response, spin-polarised): 25 min on 16 vCPUs (AMD EPYC).", "Together these used 81 vCPU-hours."]}}